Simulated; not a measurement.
{"formula": "RbK2In3Br6", "space_group": "C2/m", "property": "electric field gradients and quadrupole couplings", "method": {"name": "r²SCAN+rVV10", "program": "dft", "known_error": "In our tests on 74 crystals, 83 quadrupole couplings of various elements lay typically 10% from the measured ones, and within 25% four times in five, though small ones can be far off."}, "notes": ["The gradients are for atoms at rest. Vzz is the tensor's principal value of largest size. A coupling is the size of eQVzz/h, for the isotope's tabulated quadrupole moment Q (Stone, IAEA, INDC(NDS)-0833, 2021). A site's number counts its element's sites in the structure's order.", "Spin–orbit coupling is left out, which can move the gradients at and beside In. In our tests it moved some heavy elements' by next to nothing, and Bi's in Bi₂Se₃ by over half.", "The remaining notes are on the crystal's structure and ground state.", "The gap of a halide in r²SCAN+rVV10 is typically 25 to 35% too narrow, by our tests."], "values": {"sites": {"Rb": {"Vzz_1e21_V_per_m2": 1.5, "asymmetry": 0.79, "isotope": "87Rb", "quadrupole_coupling_size_MHz": 4.83, "highest_NQR_line_MHz": 2.66}, "K": {"Vzz_1e21_V_per_m2": -0.39, "asymmetry": 0.15, "isotope": "39K", "quadrupole_coupling_size_MHz": 0.569, "highest_NQR_line_MHz": 0.286}, "In1": {"Vzz_1e21_V_per_m2": 1.59, "asymmetry": 0.14, "isotope": "115In", "quadrupole_coupling_size_MHz": 29.7, "highest_NQR_line_MHz": 4.94}, "In2": {"Vzz_1e21_V_per_m2": -1.21, "asymmetry": 0.26, "isotope": "115In", "quadrupole_coupling_size_MHz": 22.6, "highest_NQR_line_MHz": 3.75}, "Br1": {"Vzz_1e21_V_per_m2": -1.27, "asymmetry": 0.09, "Vzz_axis": "towards a neighbouring In", "isotope": "79Br", "quadrupole_coupling_size_MHz": 9.49, "highest_NQR_line_MHz": 4.75}, "Br2": {"Vzz_1e21_V_per_m2": 2.06, "asymmetry": 0.56, "Vzz_axis": "along its bonds to In and Rb", "isotope": "79Br", "quadrupole_coupling_size_MHz": 15.4, "highest_NQR_line_MHz": 8.08}, "Br3": {"Vzz_1e21_V_per_m2": -0.82, "asymmetry": 0.72, "Vzz_axis": "at 16° to its shortest bond (to K)", "isotope": "79Br", "quadrupole_coupling_size_MHz": 6.15, "highest_NQR_line_MHz": 3.33}}}, "structure": {"cell": {"a": 20.391, "b": 4.663, "c": 9.387, "beta": 103.05}, "sites": [["Rb", "2a", 0, 0, 0], ["K", "4i", 0.3317, 0, 0.6602], ["In", "2c", 0, 0, 0.5], ["In", "4i", 0.3331, 0, 0.1664], ["Br", "4i", 0.1686, 0, 0.5864], ["Br", "4i", 0.1733, 0, 0.0967], ["Br", "4i", 0.4941, 0, 0.7408]], "relaxed_in": "r²SCAN+rVV10", "starting_structure": "a calculated one from the Alexandria database"}, "ground_state": {"method": "r²SCAN+rVV10", "program": "dft", "energy_above_hull_meV_per_atom": 53, "magnetic_order": "none"}, "notes_on_the_results": {"notes": ["By Löwdin's projections, Br1's p orbital along the axis of Vzz holds 1.86 electrons, and the two across it 1.85 each on average; Br2's p orbital along the axis of Vzz holds 1.84 electrons, and the two across it 1.86 each on average; Br3's p orbital along the axis of Vzz holds 1.87 electrons, and the two across it 1.85 each on average. These counts move charge from anions to cations, so they compare only between sites with like neighbours, and to about 0.03 electron. In our tests an imbalance of under 0.2 electron followed the gradient poorly."]}, "run_times": {"this_property": ["r²SCAN+rVV10 single point with electric field gradients (12 atoms, 96 k-points): 18 s on 16 vCPUs (Intel Xeon).", "r²SCAN+rVV10 single point (12 atoms, 96 k-points): 19 s on 16 vCPUs (Intel Xeon).", "Together these used 9.9 vCPU-minutes."]}}